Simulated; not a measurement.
{"formula": "K2TiS3", "space_group": "C2/c", "property": "refractive index and optical absorption", "method": {"name": "r²SCAN+rVV10 by independent particles, moved to HSE06's gap, without excitons, local fields, phonons or spin–orbit coupling", "program": "dft", "known_error": "In our tests on 54 crystals with direct gaps over 1.2 eV, it missed the refractive index measured below the gap by 3% on average, while Abbe numbers were about a quarter too high, and absorption near the edge was often only half the measured."}, "notes": ["The onsets share the error of HSE06's gap. In our tests on 150 semiconductors to which it gave 1 to 4 eV, HSE06 missed the measured gap by 0.3 eV on average, and was up to about 1 eV too narrow in ionic ones.", "Coordinates of k are in the reciprocal axes of the conventional cell.", "The remaining notes are on the crystal's structure and ground state.", "The gap in r²SCAN+rVV10 is typically 20 to 30% too narrow, by our tests."], "structure": {"cell": {"a": 11.555, "b": 8.312, "c": 6.493, "beta": 93.18}, "sites": [["K", "8f", 0.1576, 0.1659, 0.2234], ["Ti", "4e", 0, 0.5849, 0.25], ["S", "4e", 0, 0.8505, 0.25], ["S", "8f", 0.1398, 0.4862, 0.4999]], "relaxed_in": "r²SCAN+rVV10", "starting_structure": "a calculated one from the Materials Project"}, "values": {"refractive_index_at_long_wavelengths": 2.25, "electronic_permittivity": 5.08, "refractive_index_at_589_nm": 2.75, "refractive_index_at_589_nm_by_polarisation": {"along a": 2.26, "along b": 2.38, "along c": 3.44}, "birefringence_at_long_wavelengths": 0.305, "birefringence_at_589_nm": 1.181, "abbe_number": null, "onset_of_direct_absorption_at_1_per_μm_eV": 2.13, "onset_above_band_gap_eV": 0.01, "onset_of_direct_absorption_at_10_per_μm_eV": 2.24, "direct_absorption_at_589_nm_per_μm": 0, "efficiency_of_an_ideal_solar_cell_0.5_μm_thick_by_direct_absorption_percent": 19.9}, "ground_state": {"method": "r²SCAN+rVV10", "program": "dft", "energy_above_hull_meV_per_atom": 0, "magnetic_order": "none"}, "notes_on_the_results": {"notes": ["Every transition is moved up by 0.69 eV, which makes the least direct gap 2.12 eV, as in HSE06. That is also its band gap.", "The transition across r²SCAN+rVV10's least direct gap, at the zone-boundary point k = (1, 0, 0), is weak: its Kane energy 2|p|²/m is 0.59 eV, as a mean over polarisations. The first transition at that point whose mean Kane energy is 1 eV or more lies 1.01 eV higher.", "Some polarisation reaches 1 per μm at 2.12 eV, and at 3.04 eV all of them do, a spread of 0.92 eV. The first polarisation lies along c and the last along b, 90° apart.", "Up to 9 eV, the mean ε₂, smoothed, has peaks of 2.9 at 2.3 eV, 5.5 at 3.9 eV, 5.7 at 5.6 eV and 4.3 at 7.3 eV.", "The mean index doesn't rise from 656 nm to 486, where it is 2.51 and 2.40, so it has no Abbe number.", "Sunlight (AM1.5G) offers 12.1 mA/cm² above the band gap of 2.12 eV, of which a film 500 nm thick on a mirror, with no reflection at its front, absorbs 11.8. With only the radiative loss of a perfect absorber with that gap, a film's efficiency would be 19.9%."]}, "run_times": {"this_property": ["HSE06 single point with band energies (12 atoms, 50 k-points, bands at 2 k-points): 22 s on 16 vCPUs (AMD EPYC).", "r²SCAN+rVV10 single point with independent-particle optics, 2 runs (12 atoms, 50 k-points): 42 s (1 k-point for the optics, 29 empty bands) and 11 min (67 empty bands) on 4 vCPUs.", "Together these used 54 vCPU-minutes."]}}